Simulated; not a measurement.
{"formula": "Pt2RhGe", "space_group": "Fmmm", "property": "optical response and colour of a metal", "method": {"name": "r²SCAN", "program": "dft", "known_error": "In our tests on 21 metals, its reflectance near 633 nm missed the measured one by 4 percentage points in the median, but by 19 to 28 in copper, TiN and AuAl₂, and in an earlier test by 38 in VN."}, "notes": ["The spectrum is that of independent particles, without local fields or spin–orbit coupling. The free electrons' damping isn't calculated, but taken as 0.1 eV. The transitions between bands are smeared by 0.1 eV, and their lifetimes, which would smooth peaks and dips, are left out.", "A reflectance is a flat surface's at normal incidence, and the colour is that of its mirror reflection in daylight. They and ε are means over polarisations. The film is free-standing and has that mean ε, and the sunlight is AM1.5G. The sphere is far smaller than the wavelength, and a value for a range is a mean over photon energy.", "The lowest plasmon is taken as the first energy at which ε₁ rises through zero with an ε₂ under 2, or under 5 if that zero is sharp. The strongest peak of energy loss can lie far higher. Over 8 eV ε₁ often grazes zero, so the plasmon can be many eV wide, and another zero could have counted. Its energy hasn't been tested against measurement."], "values": {"unscreened_plasma_energy_of_free_electrons_eV": 3.13, "least_unscreened_plasma_energy_over_polarisations_eV": 2.79, "polarisation_of_plasmon_and_onset": "along a", "lowest_plasmon_eV": 20.98, "interband_onset_eV": null, "reflectance_percent": {"450 nm": 59, "550 nm": 58, "633 nm": 59, "650 nm": 59}, "permittivity_at_633_nm": {"ε1": 4.6, "ε2": 32}, "interband_ε2": {"0.5 eV": 37, "0.75 eV": 40, "1 eV": 43, "1.25 eV": 40, "1.5 eV": 39, "2 eV": 31, "3 eV": 19, "5 eV": 8.3}, "colour_CIELAB": {"L*": 81, "a*": 0, "b*": 0, "C*": 0}, "sunlight_absorbed_by_an_opaque_piece_percent": 40, "daylight_through_a_10_nm_film_percent": 14, "width_of_hyperbolic_range_eV": 0.0, "absorption_of_a_small_sphere_in_water_um2_per_um3": {"400 to 700 nm": 10, "700 to 1350 nm": 3.3}, "mean_interband_ε2_from_800_to_2500_nm": 41}, "structure": {"cell": {"a": 7.594, "b": 7.831, "c": 7.947}, "sites": [["Pt", "8f", 0.25, 0.25, 0.25], ["Pt", "8h", 0, 0.192, 0], ["Rh", "8g", 0.3126, 0, 0], ["Ge", "8i", 0, 0, 0.2502]], "relaxed_in": "r²SCAN", "starting_structure": "a calculated one, made by putting other elements into a structure from the Materials Project or the Crystallography Open Database and relaxing it with the learned potential PET-OMat"}, "ground_state": {"method": "r²SCAN", "program": "dft", "energy_above_hull_meV_per_atom": 36, "magnetic_order": "none"}, "notes_on_the_results": {"notes": ["The DFT code found the electrons' ground state again for the spectrum, with its own PAW datasets, at the structure that an earlier build had relaxed. The spectrum's ε₁ includes, at each photon energy, the part from the empty bands above those that are summed, and from the atoms' cores where their datasets allow that.", "The free electrons' plasma energy is 3.13 eV (3.4 along a, 3.2 along b and 2.8 along c). The plasmon is given for light polarised along a, where the crystal conducts best. That polarisation's ε₁ first rises through zero at 0.45 eV, but with an ε₂ of 45 that is too damped to count as a plasmon. The lowest zero that is sharp, or has little loss, is the plasmon at 20.98 eV.", "Up to 8 eV, the mean ε₂ of the transitions between bands has a local peak of 44 at 0.9 eV. For light polarised along a, the ε₂ of the transitions between bands is already over 1 at 0.3 eV, the lowest energy that is looked at, so no onset is given. A clear window, in which it stays under 1 just above the plasmon, is looked for only where the plasmon lies under 5 eV.", "At 633 nm, depending on the polarisation, it reflects 58% along a, 56% along b and 62% along c, a contrast of 5 points by the unrounded values.", "The absorption of a small sphere of it in water has no strong, clear peak between 0.5 and 5 eV, but rises to 63 μm² per μm³ by 5 eV. The sphere's plasmon needs ε₁ near −3.5 and a small ε₂.", "From 2.37 eV to 2.46 eV, ε₁ is negative for one polarisation and positive for another, and that is the widest of several such stretches. But to count as hyperbolic it has to be larger in size than ε₂ in both, and no such range is 0.05 eV wide. Within that stretch it comes nearest at 2.43 eV, where ε is −1.0 + 28i along a, 0.83 + 26i along b and −0.66 + 34i along c.", "ε₁ only grazes zero at the plasmon of 20.98 eV, so a small change in ε₁ would remove that crossing. From 20.91 eV, where it turns negative, up to the plasmon, it stays within 0.01 of zero. At energies just above the plasmon it stays under 0.03, and it turns negative again at 21.26 eV. It then stays negative to the spectrum's end, at 24.00 eV."]}, "run_times": {"this_property": ["r²SCAN single point with independent-particle optics (8 atoms, 8×8×8 k-mesh, 68 empty bands, k·p interpolation between the k-points): 29 s on 16 vCPUs (Intel Xeon)."]}}